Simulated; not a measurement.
{"formula": "Sc4Zr2Sn3N3", "space_group": "C2/c", "property": "relaxed structure and formation energy", "method": {"name": "r²SCAN", "program": "dft", "known_error": "On compounds other than oxides and halides in our tests, it missed measured formation enthalpies by 0.06 eV per atom and volumes by 1.6% on average. Its competing phases and elements may have used any of our builds. Put on one zero, their energies agreed within 0.13 meV per atom in nine of ten, but about one magnetic run in fifty ended in another state."}, "notes": ["A learned potential took the relaxation's first steps, and DFT finished it. No distortion of lower symmetry was looked for, except any that an order of spins or orbitals brings, so the crystal may be unstable against one.", "The values with spin–orbit coupling rest on a further run, with no atom moved. All the others leave it out.", "The hull is built from a list of measured and predicted phases of these elements, in the same method. Most of those were relaxed by a learned potential and then loosely by DFT, which in a few left the potential's cell as it was.", "In our tests the cohesive energies of 22 transition metals missed by 0.4 eV per atom on average, and a compound carries its elements' errors in proportion.", "The states at the Fermi level are averaged over about 0.1 eV.", "A label such as Sc1 counts that element's sites, in the structure's order.", "Our list of phases has no other structure of this formula, so none was compared."], "structure": {"cell": {"a": 9.926, "b": 5.736, "c": 14.776, "beta": 102.9}, "sites": [["Sc", "8f", 0.1108, 0.0809, 0.0825], ["Sc", "8f", 0.2215, 0.0847, 0.4175], ["Zr", "8f", 0.0567, 0.4163, 0.9182], ["Sn", "4e", 0, 0.9154, 0.25], ["Sn", "8f", 0.166, 0.4171, 0.2498], ["N", "4c", 0.25, 0.25, 0], ["N", "8f", 0.0842, 0.2473, 0.5]], "relaxed_in": "r²SCAN", "before_relaxation": {"source": "a calculated one from the Open Quantum Materials Database", "space_group": "C2/c", "cell": {"a": 9.934, "b": 5.739, "c": 14.821, "beta": 102.84}, "sites": [["Sc", "8f", 0.1108, 0.0815, 0.0824], ["Sc", "8f", 0.2217, 0.0846, 0.4176], ["Zr", "8f", 0.0565, 0.4163, 0.9177], ["Sn", "4e", 0, 0.918, 0.25], ["Sn", "8f", 0.1671, 0.4169, 0.2499], ["N", "4c", 0.25, 0.25, 0], ["N", "8f", 0.0844, 0.2466, 0.5]]}}, "values": {"formation_energy_eV_per_atom": -1.353, "energy_above_hull_meV_per_atom": 59, "cohesive_energy_eV_per_atom": 5.66, "band_gap_eV": 0.0, "states_at_fermi_level_per_eV_per_atom": 0.32, "unenhanced_sommerfeld_coefficient_mJ_per_K2_per_mol_of_atoms": 0.77, "density_g_per_cm3": 6.16, "volume_Å3_per_atom": 17.09, "magnetic_order": "none", "formation_energy_with_spin_orbit_eV_per_atom": -1.353, "band_gap_with_spin_orbit_eV": 0.0, "states_at_fermi_level_with_spin_orbit_per_eV_per_atom": 0.33, "dimensions_of_bonding": 3, "is_polar": false, "nearest_neighbours_Å": {"Sc–N": 2.23, "Zr–N": 2.24, "Sc–Sn": 3.08}, "neighbours": {"Sc1 and Sc2": "3 N at 2.23 to 2.26 Å, 5 Sc at 3.04 to 3.33 Å, 4 Zr at 3.05 to 3.33 Å and 3 Sn at 3.08 to 3.09 Å", "Zr": "3 N (1 at 2.24 and 2 at 2.26 Å), 1 Zr at 3.04 Å, 8 Sc at 3.05 to 3.33 Å and 3 Sn at 3.08 Å", "Sn1 and Sn2": "4 Sc at 3.08 to 3.09 Å, 2 Zr at 3.08 Å and 6 Sn at 3.30 to 3.32 Å [anticuboctahedron]", "N1": "2 Zr at 2.24 Å and 4 Sc at 2.26 Å [NZr₂Sc₄ octahedron, angles 85 to 95°]", "N2": "4 Sc (2 at 2.23 and 2 at 2.26 Å) and 2 Zr at 2.26 Å [NSc₄Zr₂ octahedron, angles 85 to 95°]"}, "lowest_mixture_of_other_formulas": [{"formula": "Sc5ZrN6", "space_group": "C2/m", "share_of_atoms": 0.5, "formation_energy_eV_per_atom": -2.178, "structure_is_from": "Alexandria"}, {"formula": "ScSn", "space_group": "I4_1/amd", "share_of_atoms": 0.25, "formation_energy_eV_per_atom": -0.695, "structure_is_by_analogy": true}, {"formula": "Zr5Sn4", "space_group": "P6_3/mcm", "share_of_atoms": 0.188, "formation_energy_eV_per_atom": -0.65, "structure_is_from": "the Materials Project"}, {"formula": "ZrSn2", "space_group": "Fddd", "share_of_atoms": 0.062, "formation_energy_eV_per_atom": -0.434, "structure_is_from": "the Materials Project"}], "energy_above_that_mixture_meV_per_atom": 59}, "notes_on_the_results": {"notes": ["Through its 3 N, each Sc shares edges with 2 Sc and 1 Zr, and corners with 5 Sc (Sc–N–Sc 95 to 180°) and 4 Zr. Through its 3 N, Zr shares edges with 2 Sc and 1 Zr, and corners with 8 Sc and 1 Zr (Zr–N–Zr 180°). That count leaves out Sn.", "The formation energy is relative to hcp Sc (ferromagnetic in r²SCAN, unlike the real metal; the moments lower that metal by about 40 meV per Sc atom), ω-Zr (lower in r²SCAN than its usual form), grey Sn and N₂ molecules.", "No lower state came from starting with parallel or opposed spins."]}, "run_times": {"relaxation_and_ground_state": ["The learned potential PET-MAD, first guess at the structure, which DFT may not use (24 atoms): 22 s on 4 vCPUs (Intel Xeon).", "r²SCAN single point (24 atoms, 24 k-points, spin-polarised): 60 s on 4 vCPUs (Intel Xeon).", "r²SCAN single point, 11 runs: from 7 s (24 atoms, 72 k-points, light settings) to 54 s (48 atoms, 50 k-points, spin-polarised, light settings) on 16 vCPUs, summing to 3.7 min.", "r²SCAN relaxation, 2 runs (24 atoms): 23 s (96 k-points, 5 steps) and 25 s (243 k-points, 4 steps) on 16 vCPUs (AMD EPYC).", "r²SCAN single point with band energies (24 atoms, 120 k-points, bands at 164 k-points): 27 s on 16 vCPUs (AMD EPYC).", "r²SCAN single point with density of states (24 atoms, 50 k-points, 400-point k-mesh for the density of states): 15 s on 16 vCPUs (AMD EPYC).", "r²SCAN+SOC single point with density of states (24 atoms, 50 k-points, 400-point k-mesh for the density of states): 88 s on 16 vCPUs (AMD EPYC).", "Together these used 1.9 vCPU-hours."]}}